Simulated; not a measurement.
{"formula": "SrAu2InAl", "space_group": "P4/nmm", "property": "orbital make-up of the electronic states", "method": {"name": "r²SCAN, with Löwdin's projections of the states", "program": "our DFT code", "known_error": "In our tests on 61 crystals, our DFT code and VASP agreed within 0.05 eV on a centre and 1 point on a share nine times in ten, but another choice of orbitals often changes a share by 10 to 60% of itself, and typically moves a centre by 0.1 eV, or by 0.3 for an early metal's d and 0.7 for a metal's p."}, "notes": ["Our DFT code projects the states on free atoms' orbitals, made orthogonal by Löwdin's method, and our own script averages over energy, so counts and shares are approximate.", "A shell's centre is the mean energy of the middle 80% of its filled states, over all its element's atoms, and its marks are the means around their 10% and 90% points. Its count includes its share of the bonds, so a formally empty shell has one too.", "Energies are from the Fermi level, and states are counted down to −12 eV, or −17 for In 5s, In 5p and Al 3p. A shell may have gaps between its marks, so its centre is a mean and needn't be a level. Weight in a distant band can pull a mark far out, and the centre too.", "Densities of states are of both spins, and are converged to about 5%, except beside narrow peaks and in dips. Those at the Fermi level are averaged over about 0.1 eV, so beside a steep edge they take in its tail.", "The rest of the states lies in shells that aren't named, such as most elements' outer s, or in no orbital, as between the atoms. Most metals' empty p shells aren't projected on, so their neighbours' counts and shares take in part of that weight.", "The empty d shell of Sr is projected on for the shares, and not for the counts.", "The d shell of Sr is wide enough to take in part of the neighbours' states, so its weight at the Fermi level can be too high.", "These states are calculated without spin–orbit coupling, which would split Au 5d and In 5p."], "values": {"filled_shells": {"Au 5d": {"electrons_per_atom": 9.7, "centre_eV": -5.12, "lower_mark_eV": -6.2, "upper_mark_eV": -4.1}, "In 5s": {"electrons_per_atom": 1.3, "centre_eV": -5.49, "lower_mark_eV": -8.5, "upper_mark_eV": -1.7}, "In 5p": {"electrons_per_atom": 2.4, "centre_eV": -2.87, "lower_mark_eV": -7.0, "upper_mark_eV": -0.3}, "Al 3p": {"electrons_per_atom": 2.5, "centre_eV": -3.1, "lower_mark_eV": -6.5, "upper_mark_eV": -0.4}}, "states_at_the_fermi_level_per_eV_per_atom": 0.43, "mean_states_per_eV_per_atom_in_ranges_from_the_fermi_level": {"−1.5 to 0 eV": 0.41, "−0.3 to 0 eV": 0.46, "0 to 0.3 eV": 0.41, "0 to 1.5 eV": 0.37}, "shares_at_the_fermi_level_percent": {"Al 3p": 27, "Sr 4d": 25, "In 5p": 23, "Au 5d": 8, "In 5s": 2, "the rest": 14}, "states_at_the_fermi_level_per_eV_per_atom_of_its_element": {"Sr 4d": 0.55, "Au 5d": 0.088, "In 5s": 0.045, "In 5p": 0.5, "Al 3p": 0.59}}, "structure": {"origin_choice": 2, "cell": {"a": 4.581, "c": 10.913}, "sites": [["Sr", "2c", 0.25, 0.25, 0.2398], ["Au", "2a", 0.75, 0.25, 0], ["Au", "2c", 0.25, 0.25, 0.6575], ["In", "2b", 0.75, 0.25, 0.5], ["Al", "2c", 0.25, 0.25, 0.8881]], "relaxed_in": "r²SCAN", "starting_structure": "a calculated one from the Open Quantum Materials Database"}, "ground_state": {"method": "r²SCAN", "program": "our DFT code", "energy_above_hull_meV_per_atom": 0, "magnetic_order": "none"}, "notes_on_the_results": {"notes": ["Within 1.5 eV of the Fermi level the density of states, per eV and atom and averaged over about 0.1 eV, is highest (0.47) at −0.40 eV. Within 1.5 eV of the Fermi level it is lowest (0.33) at +1.35 eV."]}, "run_times": {"this_property": ["Our DFT code, r²SCAN single point with density of states, 2 runs (10 atoms, 256 k-points, 1,176-point k-mesh for the density of states): 17 to 18 s each on 16 vCPUs (AMD EPYC).", "Of these, the runs added for the analysis of the shells (methods run: r²SCAN) used 4.5 vCPU-minutes.", "Of these, the runs added for the analysis of the Fermi level (methods run: r²SCAN) used 4.8 vCPU-minutes.", "A calculation may also rest on runs that weren't added for it."]}}